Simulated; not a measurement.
{"formula": "Ba6IrP2Br3", "space_group": "C2/m", "property": "phonon spectrum", "method": {"name": "harmonic phonons by finite displacements in r²SCAN+rVV10", "program": "The DFT code for the forces and phonopy 4.13 for the interpolation, with our own scripts for the force constants and sums", "known_error": "In our tests of r²SCAN on insulators without moments, the highest optical frequency at Γ, without any longitudinal shift, was typically 1.3% from the measured one (91 crystals) and the entropy at 298 K 1.2% (62), with nine in ten within about 6 and 4%, but one soft polar mode was 30% too low."}, "notes": ["The force constants are from frozen waves at 6 distinct wavevectors, on a superlattice that is at least 15 Å across.", "The LO–TO splitting is from Born charges and ε∞ found by perturbation theory with r²SCAN.", "The optical frequencies at Γ are without the shift of the longitudinal modes.", "The sums over the modes are given whether or not the crystal survives to each temperature, and leave out anharmonicity and thermal expansion.", "An instability between the calculated wavevectors could be missed, as could a weak one to a uniform strain.", "The Debye temperature is that of a Debye spectrum with the same mean frequency, and can lie far from the usual one, which rests on the sound waves.", "The dispersion's lines are in the reciprocal axes of the conventional cell, and run from Γ up to the wave that doubles the primitive cell. A point with * is interpolated, which is least sure for the lowest branches, and can make a real mode imaginary. At ζ = 0 the longitudinal modes have their shift for that direction.", "Wavevectors q are in the reciprocal axes of the conventional cell. After ≡ comes the shortest equivalent one.", "The values leave out spin–orbit coupling.", "The remaining notes are on the crystal's structure and ground state.", "In our tests on compounds of Rh, Ir, Pd, Pt or Au with oxygen or a halogen, the gap in r²SCAN+rVV10 was typically 30 to 50% narrower than HSE06's, which may itself be too wide."], "values": {"has_imaginary_modes": false, "highest_frequency_cm-1": 250, "optical_frequencies_at_gamma_cm-1": [56, 63, 64, 66, 67, 69, 70, 71, 72, 72, 73, 75, 76, 78, 81, 86, 86, 87, 88, 94, 96, 100, 100, 101, 105, 109, 125, 176, 203, 204, 207, 222, 222], "highest_longitudinal_frequency_at_gamma_cm-1": 250, "frequencies_at_zone_boundary_cm-1": {"q = (0, 0, 1/2)": [32, 32, 44, 57, 58, 63, 65, 66, 67, 69, 71, 71, 73, 76, 76, 78, 80, 80, 82, 86, 87, 89, 90, 94, 95, 100, 101, 105, 109, 140, 176, 204, 204, 222, 222, 229], "q = (1, 0, 1/2) ≡ (0, 1, 1/2)": [35, 41, 47, 52, 59, 61, 61, 63, 63, 64, 66, 67, 71, 74, 75, 77, 78, 82, 82, 87, 87, 90, 95, 95, 97, 100, 105, 111, 115, 118, 190, 192, 208, 213, 228, 238], "q = (1, 0, 0) ≡ (0, 1, 0)": [35, 41, 43, 50, 52, 57, 60, 63, 68, 70, 70, 70, 73, 74, 74, 77, 79, 80, 80, 84, 85, 90, 92, 97, 97, 99, 103, 111, 116, 125, 186, 191, 205, 212, 226, 249], "q = (1/2, 1/2, 1/2)": [35, 42, 45, 50, 50, 54, 57, 63, 64, 67, 67, 70, 72, 74, 74, 77, 78, 80, 82, 84, 85, 93, 94, 96, 99, 100, 105, 111, 115, 125, 188, 192, 209, 210, 226, 242], "q = (1/2, 1/2, 0)": [36, 42, 45, 54, 54, 62, 63, 66, 66, 68, 69, 71, 73, 75, 76, 77, 77, 81, 82, 83, 86, 88, 94, 95, 98, 100, 101, 111, 116, 118, 187, 192, 206, 211, 228, 247]}, "dispersion_cm-1": {"(ζ, 0, 0)": {"ζ = 0": [0, 0, 0, 56, 64, 64, 66, 67, 69, 71, 71, 72, 73, 75, 76, 78, 81, 83, 86, 87, 88, 92, 94, 96, 100, 101, 103, 105, 109, 125, 176, 203, 207, 222, 222, 248], "ζ = 1/2*": [40, 43, 49, 50, 54, 59, 60, 62, 66, 68, 69, 70, 72, 76, 76, 77, 78, 81, 83, 84, 88, 91, 92, 95, 99, 99, 103, 112, 115, 117, 186, 195, 198, 221, 224, 247], "ζ = 1": [35, 41, 43, 50, 52, 57, 60, 63, 68, 70, 70, 70, 73, 74, 74, 77, 79, 80, 80, 84, 85, 90, 92, 97, 97, 99, 103, 111, 116, 125, 186, 191, 205, 212, 226, 249]}, "(0, ζ, 0)": {"ζ = 0": [0, 0, 0, 56, 63, 65, 66, 67, 69, 70, 71, 72, 72, 75, 76, 78, 81, 86, 86, 87, 87, 93, 95, 96, 100, 100, 101, 105, 109, 125, 176, 204, 207, 222, 222, 250], "ζ = 1/2*": [19, 28, 39, 52, 54, 63, 64, 65, 68, 70, 70, 72, 73, 74, 76, 78, 80, 83, 83, 84, 88, 91, 91, 95, 96, 99, 102, 114, 118, 120, 180, 199, 205, 217, 225, 250], "ζ = 1": [35, 41, 43, 50, 52, 57, 60, 63, 68, 70, 70, 70, 73, 74, 74, 77, 79, 80, 80, 84, 85, 90, 92, 97, 97, 99, 103, 111, 116, 125, 186, 191, 205, 212, 226, 249]}, "(0, 0, ζ)": {"ζ = 0": [0, 0, 0, 56, 63, 64, 66, 67, 69, 71, 71, 72, 73, 74, 75, 76, 78, 81, 86, 87, 87, 88, 94, 96, 100, 101, 105, 109, 120, 125, 176, 203, 204, 222, 222, 229], "ζ = 1/4*": [21, 21, 31, 58, 62, 62, 65, 65, 67, 68, 71, 71, 73, 73, 76, 78, 79, 80, 86, 86, 88, 90, 94, 95, 100, 100, 102, 105, 109, 136, 176, 204, 204, 222, 222, 229], "ζ = 1/2": [32, 32, 44, 57, 58, 63, 65, 66, 67, 69, 71, 71, 73, 76, 76, 78, 80, 80, 82, 86, 87, 89, 90, 94, 95, 100, 101, 105, 109, 140, 176, 204, 204, 222, 222, 229]}}, "density_of_states": {"bin_width_cm-1": 20, "percent_of_modes": [0, 4, 11, 32, 23, 11, 2, 0, 1, 5, 5, 4, 2]}, "mean_frequency_cm-1": 100, "mean_frequency_by_element_cm-1": {"Ba": 83, "Ir": 59, "P": 200, "Br": 78}, "debye_temperature_of_the_mean_frequency_K": 191, "widest_gap_cm-1": 36, "branch_groups": [{"branches": 30, "range_cm-1": [0, 140], "kinetic_energy_percent": {"Ba": 59, "Br": 30}}, {"branches": 6, "range_cm-1": [176, 250], "kinetic_energy_percent": {"P": 92}}], "zero_point_energy_meV_per_atom": 18.5, "vibrational_free_energy_meV_per_atom": {"50 K": 17, "100 K": 9, "200 K": -22, "298 K": -65, "600 K": -242, "1000 K": -535}, "vibrational_entropy_J_per_K_mol_atoms": {"50 K": 9.3, "100 K": 21.6, "200 K": 37.1, "298 K": 46.7, "600 K": 64.0, "1000 K": 76.6}, "isochoric_heat_capacity_J_per_K_mol_atoms": {"50 K": 14.3, "100 K": 20.7, "200 K": 23.7, "298 K": 24.3, "600 K": 24.8, "1000 K": 24.9}, "isochoric_specific_heat_at_298_K_J_per_g_K": 0.222, "mean_on_site_force_constant_N_per_m": {"Ba": 64, "Ir": 44, "P": 77, "Br": 30}, "rms_displacement_along_one_axis_at_298_K_Å": {"Ba": 0.113, "Ir": 0.125, "P": 0.113, "Br": 0.14}, "rms_displacement_along_one_axis_at_0_K_Å": {"Ba": 0.041, "Ir": 0.041, "P": 0.056, "Br": 0.054}, "rms_displacement_by_axis_at_298_K_Å": {"Ba": {"a": 0.113, "b": 0.112, "c": 0.114}, "Ir": {"a": 0.119, "b": 0.119, "c": 0.135}, "P": {"a": 0.106, "b": 0.106, "c": 0.124}, "Br": {"a": 0.147, "b": 0.146, "c": 0.127}}}, "structure": {"cell": {"a": 7.955, "b": 13.778, "c": 8.254, "beta": 108.76}, "sites": [["Ba", "4i", 0.2528, 0, 0.789], ["Ba", "8j", 0.2321, 0.1617, 0.2112], ["Ir", "2a", 0, 0, 0], ["P", "4g", 0, 0.3335, 0], ["Br", "2d", 0, 0.5, 0.5], ["Br", "4h", 0, 0.1686, 0.5]], "relaxed_in": "r²SCAN+rVV10", "starting_structure": "a calculated one from the Alexandria database"}, "ground_state": {"method": "r²SCAN+rVV10", "program": "dft", "energy_above_hull_meV_per_atom": 1, "magnetic_order": "none"}, "notes_on_the_results": {"notes": ["The zone's boundary is listed only where a wave doubles the cell. The softest mode there has 71% of its kinetic energy on Ba and 24% on Ir, and moves the atoms mostly along b. Ir moves furthest."]}, "run_times": {"this_property": ["r²SCAN+rVV10 single point (12 atoms, 4×4×4 k-mesh): 12 s on 4 vCPUs (AMD EPYC).", "r²SCAN+rVV10 single point, 98 runs: from 7 s to 54 s (both of those: 12 atoms, 4×4×4 k-mesh) on 16 vCPUs, summing to 31 min.", "r²SCAN DFPT permittivity and Born charges with their ground state (12 atoms, 32 k-points, further k-points of its own for the field's response): 48 s on 16 vCPUs (Intel Xeon).", "phonopy, phonon spectrum and thermal properties from given force constants (12 atoms): 3 s on 4 vCPUs (AMD EPYC).", "phonopy, phonon density of states from given force constants (12 atoms): 1 s on 4 vCPUs (AMD EPYC).", "phonopy, phonon dispersion from given force constants (12 atoms): 1 s on 4 vCPUs (AMD EPYC).", "Together these used 8.5 vCPU-hours."]}}